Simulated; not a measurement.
{"formula": "AuNpCl6", "space_group": "P-1", "property": "band gap", "method": {"name": "HSE06, without phonons or spin–orbit coupling", "program": "dft", "known_error": "We have no test on such magnets, and in our tests on four magnetic dioxides of actinides HSE06 missed the measured gap by 0.3 eV on average."}, "notes": ["Whether the gap is direct is judged in the zone of the magnetic cell, which is twice as large as the crystal's primitive cell and folds its bands.", "Spin–orbit coupling, which is left out, splits a partly filled f shell, and may change this gap markedly.", "The remaining notes are on the crystal's structure and ground state.", "A partly filled 5f shell has several states in r²SCAN, and a calculation can end in one that is up to 0.1 eV per atom above the lowest, with another gap and another ranking of the magnetic orders.", "The ground state's moments on neptunium are the spins alone, without the orbital moments that spin–orbit coupling brings. The real moments on neptunium, and their order, may be quite different, or they may vanish.", "r²SCAN puts the filled 5f levels of neptunium too high and the empty ones too low, so the real gap may be much wider than r²SCAN's, as it was by 1.5 to 2 eV in our tests of three dioxides.", "r²SCAN+rVV10 can choose the wrong magnetic order, or give one to a crystal that really has none."], "caution": "The crystal's structure or ground state is in some doubt; see the notes after the results.", "values": {"band_gap_eV": 1.93, "gap_type": "indirect, but nearly direct", "least_direct_gap_eV": 1.95, "band_gap_with_spin_orbit_eV": null}, "structure": {"cell": {"a": 6.206, "b": 6.454, "c": 8.018, "alpha": 87.76, "beta": 129.12, "gamma": 113.1}, "sites": [["Au", "1a", 0, 0, 0], ["Np", "1e", 0.5, 0.5, 0], ["Cl", "2i", -0.0725, 0.1236, 0.7043], ["Cl", "2i", 0.24, 0.7318, 0.7722], ["Cl", "2i", 0.4286, 0.5828, 0.2562]], "relaxed_in": "r²SCAN+rVV10", "starting_structure": "a calculated one from the Alexandria database"}, "ground_state": {"method": "r²SCAN+rVV10", "program": "dft", "energy_above_hull_meV_per_atom": 77, "band_gap_eV": 0.99, "band_gap_with_spin_orbit_eV": 0.79, "magnetic_order": "antiferromagnetic"}, "notes_on_the_results": {"notes": ["HSE06 with spin–orbit coupling isn't set up here for magnets. The change that the coupling makes in r²SCAN+rVV10 would leave a gap of 1.72 eV, but what it does to this partly filled shell there needn't hold in HSE06.", "The remaining notes are on the crystal's structure and ground state.", "The crystal's relaxation moved far from the starting structure."]}, "run_times": {"this_property": ["HSE06 single point with band energies, 2 runs (16 atoms, 18 k-points, bands at 8 k-points, spin-polarised): 10 to 12 min each on 16 vCPUs (AMD EPYC).", "PBEsol+U single point, 2 runs (16 atoms, 12 k-points, spin-polarised): 21 s to 5.3 min each on 4 vCPUs (Intel Xeon).", "PBEsol+U search for the lowest filling of the orbitals (16 atoms, 12 k-points, spin-polarised, light settings): 6.5 min on 4 vCPUs (Intel Xeon).", "Together these used 6.7 vCPU-hours."]}}